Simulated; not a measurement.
{"material": "amorphous Ti₀.₈Nd₀.₂O₁.₉ on GaN", "family": "amorphous insulators on GaN and silicon carbide", "design": {"channel": "GaN", "host": "Ti", "guest": "Nd", "share": 0.2, "nitrogen": 0}, "what": "one periodic stack of amorphous Ti₀.₈Nd₀.₂O₁.₉ and GaN(0001), with two interfaces", "formula": "Ga120Nd8Ti32H18N120O85", "method": "Quenched from the melt with the learned potential PET-MAD, and partly relaxed in r²SCAN (our DFT code) with the channel's inner planes held. The barriers use this stack's line-up, HSE06 edges for the channel, and dielectric-dependent PBE0 edges for the vibrating glass. The channel is two mirrored halves, whose backs are capped with hydrogen and face each other across a gap.", "check_against_measurements": {"summary": "Barriers for holes were compared with 18 photoemission values from three groups, mostly of simple oxides on GaN. A change of insulator within one group's values was 0.63 eV off, against 1.03 eV for predicting no change, but among the metal oxides alone it was hardly better than predicting no change. Barriers for electrons failed the same check (1.6 eV off, no better than no change), and oxynitrides, the interface's own dipole and the other properties are unchecked.", "properties": {"barrier for holes": {"bar": "missed, with an error in a change of 0.63 eV, where 0.5 was allowed and predicting no change gives 1.03", "least_change_taken_as_resolved": "0.65 eV"}}, "failed": {"barrier for electrons": "an error in a change of 1.63 eV, against a bar of 0.50 and 1.60 for predicting no change"}}, "known_limit": "Against 12 measured cases on GaN and SiC, ten of this method's conduction edges were within about 0.8 eV, as often high as low. MgO's was about 3 eV too low, and that of an oxide of Al and Ti 1.5 eV too high. So a change in the barrier for electrons between insulators was no better than predicting none. Where our DFT code holds a lanthanide's 4f shell in the core, it uses pslibrary's PAW files with an added f projector. That projector was set by agreement with VASP, so a repeat in VASP isn't wholly independent.", "caveats": ["The learned potential treated Nd as La. DFT has Nd with its 4f shell in the core, so the edges leave out any 4f levels.", "By our own rule, a cell is partly crystallised if its cations' strongest Bragg peak is over half a perfect crystal's. Glassy ones have 0.15 to 0.4 of it, and some lie between.", "The hybrid's gaps of these glasses can miss those of real films by about 2 eV either way. Silica's is 9.9 eV against a measured 8.9 (Afanas'ev and Stesmans, 2000), and MgO's barriers on GaN are 2.3 eV for holes and 0.1 for electrons, against a measured 1.2 and 2.8 (Supardan and colleagues, 2019)."], "against_photoemission": "This very pair wasn't compared. In the check's TiO₂ on GaN, the insulator's conduction edge over the channel's valence edge is 0.53 eV above one group's measured value, and the barrier for holes is 0.34 eV above one group's measured value. This design may miss by another amount.", "quench_ps": 14.1, "partly_crystallised": false, "strongest_bragg_peak_of_the_cations": 0.254, "barriers_ev": {"electrons": 0.632, "holes": 0.983}, "r2scan_gap_at_one_k_point_ev": 2.217, "largest_force_left_ev_angstrom": 0.097, "structure_from_learned_potential": {"lattice_angstrom": [[9.567, 5.524, 0.0], [-9.567, 5.524, 0.0], [0.0, 0.0, 46.016]], "sites_fractional": [["Ga", 0.9911, 0.4894, 0.6107], ["Ga", 0.1632, 0.8301, 0.6078], ["Ga", 0.9943, 0.9912, 0.6096], ["Ga", 0.1622, 0.33, 0.61], ["Ga", 0.3319, 0.6618, 0.6092], ["Ga", 0.3315, 0.1612, 0.6076], ["Ga", 0.4897, 0.4903, 0.6102], ["Ga", 0.6624, 0.8305, 0.6097], ["Ga", 0.4931, 0.9914, 0.6092], ["Ga", 0.6608, 0.3285, 0.6094], ["Ga", 0.8317, 0.6592, 0.6095], ["Ga", 0.8318, 0.1589, 0.6106], ["N", 0.1606, 0.6586, 0.5974], ["N", 0.3301, 0.9946, 0.594], ["N", 0.1619, 0.1616, 0.597], ["N", 0.3276, 0.4942, 0.595], ["N", 0.4966, 0.8279, 0.5948], ["N", 0.497, 0.3297, 0.5947], ["N", 0.6619, 0.66, 0.5981], ["N", 0.8301, 0.9942, 0.5952], ["N", 0.6638, 0.1609, 0.5976], ["N", 0.8289, 0.4927, 0.5952], ["N", 0.9945, 0.8265, 0.5948], ["N", 0.9948, 0.3269, 0.5957], ["Ga", 0.1657, 0.6651, 0.5539], ["Ga", 0.3334, 0.9994, 0.5525], ["Ga", 0.1658, 0.1662, 0.5537], ["Ga", 0.3327, 0.4992, 0.5531], ["Ga", 0.4998, 0.8328, 0.553], ["Ga", 0.5001, 0.3335, 0.5529], ["Ga", 0.666, 0.6658, 0.5542], ["Ga", 0.833, 0.9995, 0.5533], ["Ga", 0.6667, 0.166, 0.554], ["Ga", 0.8331, 0.4991, 0.5532], ["Ga", 0.9991, 0.8327, 0.5529], ["Ga", 0.9993, 0.3326, 0.5535], ["N", 0.0, 0.5, 0.5394], ["N", 0.1667, 0.8333, 0.5394], ["N", 0.0, 0.0, 0.5394], ["N", 0.1667, 0.3333, 0.5394], ["N", 0.3333, 0.6667, 0.5394], ["N", 0.3333, 0.1667, 0.5394], ["N", 0.5, 0.5, 0.5394], ["N", 0.6667, 0.8333, 0.5394], ["N", 0.5, 0.0, 0.5394], ["N", 0.6667, 0.3333, 0.5394], ["N", 0.8333, 0.6667, 0.5394], ["N", 0.8333, 0.1667, 0.5394], ["Ga", 0.0, 0.5, 0.4969], ["Ga", 0.1667, 0.8333, 0.4969], ["Ga", 0.0, 0.0, 0.4969], ["Ga", 0.1667, 0.3333, 0.4969], ["Ga", 0.3333, 0.6667, 0.4969], ["Ga", 0.3333, 0.1667, 0.4969], ["Ga", 0.5, 0.5, 0.4969], ["Ga", 0.6667, 0.8333, 0.4969], ["Ga", 0.5, 0.0, 0.4969], ["Ga", 0.6667, 0.3333, 0.4969], ["Ga", 0.8333, 0.6667, 0.4969], ["Ga", 0.8333, 0.1667, 0.4969], ["N", 0.1667, 0.6667, 0.4829], ["N", 0.3333, 1.0, 0.4829], ["N", 0.1667, 0.1667, 0.4829], ["N", 0.3333, 0.5, 0.4829], ["N", 0.5, 0.8333, 0.4829], ["N", 0.5, 0.3333, 0.4829], ["N", 0.6667, 0.6667, 0.4829], ["N", 0.8333, 1.0, 0.4829], ["N", 0.6667, 0.1667, 0.4829], ["N", 0.8333, 0.5, 0.4829], ["N", 0.0, 0.8333, 0.4829], ["N", 1.0, 0.3333, 0.4829], ["Ga", 0.1667, 0.6667, 0.4404], ["Ga", 0.3333, 1.0, 0.4404], ["Ga", 0.1667, 0.1667, 0.4404], ["Ga", 0.3333, 0.5, 0.4404], ["Ga", 0.5, 0.8333, 0.4404], ["Ga", 0.5, 0.3333, 0.4404], ["Ga", 0.6667, 0.6667, 0.4404], ["Ga", 0.8333, 1.0, 0.4404], ["Ga", 0.6667, 0.1667, 0.4404], ["Ga", 0.8333, 0.5, 0.4404], ["Ga", 0.0, 0.8333, 0.4404], ["Ga", 1.0, 0.3333, 0.4404], ["N", 0.0, 0.5, 0.4265], ["N", 0.1667, 0.8333, 0.4265], ["N", 0.0, 0.0, 0.4265], ["N", 0.1667, 0.3333, 0.4265], ["N", 0.3333, 0.6667, 0.4265], ["N", 0.3333, 0.1667, 0.4265], ["N", 0.5, 0.5, 0.4265], ["N", 0.6667, 0.8333, 0.4265], ["N", 0.5, 0.0, 0.4265], ["N", 0.6667, 0.3333, 0.4265], ["N", 0.8333, 0.6667, 0.4265], ["N", 0.8333, 0.1667, 0.4265], ["Ga", 0.0, 0.5, 0.384], ["Ga", 0.1667, 0.8333, 0.384], ["Ga", 0.0, 0.0, 0.384], ["Ga", 0.1667, 0.3333, 0.384], ["Ga", 0.3333, 0.6667, 0.384], ["Ga", 0.3333, 0.1667, 0.384], ["Ga", 0.5, 0.5, 0.384], ["Ga", 0.6667, 0.8333, 0.384], ["Ga", 0.5, 0.0, 0.384], ["Ga", 0.6667, 0.3333, 0.384], ["Ga", 0.8333, 0.6667, 0.384], ["Ga", 0.8333, 0.1667, 0.384], ["N", 0.1667, 0.6667, 0.3701], ["N", 0.3333, 1.0, 0.3701], ["N", 0.1667, 0.1667, 0.3701], ["N", 0.3333, 0.5, 0.3701], ["N", 0.5, 0.8333, 0.3701], ["N", 0.5, 0.3333, 0.3701], ["N", 0.6667, 0.6667, 0.3701], ["N", 0.8333, 1.0, 0.3701], ["N", 0.6667, 0.1667, 0.3701], ["N", 0.8333, 0.5, 0.3701], ["N", 0.0, 0.8333, 0.3701], ["N", 1.0, 0.3333, 0.3701], ["H", 0.3333, 1.0, 0.3479], ["H", 0.1667, 0.1667, 0.3479], ["H", 0.3333, 0.5, 0.3479], ["H", 0.5, 0.8333, 0.3479], ["H", 0.6667, 0.6667, 0.3479], ["H", 0.6667, 0.1667, 0.3479], ["H", 0.8333, 0.5, 0.3479], ["H", 0.0, 0.8333, 0.3479], ["H", 1.0, 0.3333, 0.3479], ["Ga", 0.0011, 0.4978, 0.9989], ["Ga", 0.1716, 0.8328, 0.9991], ["Ga", 0.9991, 0.0012, 0.9987], ["Ga", 0.1727, 0.3362, 0.0006], ["Ga", 0.3353, 0.6679, 0.0019], ["Ga", 0.3351, 0.1688, 0.0009], ["Ga", 0.5049, 0.5043, 0.9998], ["Ga", 0.6642, 0.8322, 0.0023], ["Ga", 0.5034, 0.0029, 0.0012], ["Ga", 0.6674, 0.3345, 0.0004], ["Ga", 0.8411, 0.6728, 0.9973], ["Ga", 0.8354, 0.1702, 0.9982], ["N", 0.1652, 0.6645, 0.0138], ["N", 0.3353, 0.002, 0.0139], ["N", 0.167, 0.1669, 0.0136], ["N", 0.3386, 0.5032, 0.0148], ["N", 0.4985, 0.8354, 0.0153], ["N", 0.5016, 0.3364, 0.0141], ["N", 0.6725, 0.6681, 0.0138], ["N", 0.8327, 0.0025, 0.0132], ["N", 0.6703, 0.169, 0.0139], ["N", 0.8365, 0.5017, 0.0125], ["N", 0.0067, 0.8377, 0.013], ["N", 0.0027, 0.3326, 0.0133], ["Ga", 0.1659, 0.6663, 0.0563], ["Ga", 0.3332, 0.9999, 0.0564], ["Ga", 0.1663, 0.1663, 0.0562], ["Ga", 0.3344, 0.5003, 0.0568], ["Ga", 0.4997, 0.8337, 0.0572], ["Ga", 0.5003, 0.334, 0.0565], ["Ga", 0.6679, 0.6663, 0.0562], ["Ga", 0.8339, 0.0011, 0.056], ["Ga", 0.6677, 0.1671, 0.0563], ["Ga", 0.8342, 0.5009, 0.0556], ["Ga", 0.0008, 0.8338, 0.0556], ["Ga", 0.0001, 0.3331, 0.056], ["N", 0.0, 0.5, 0.0703], ["N", 0.1667, 0.8333, 0.0703], ["N", 0.0, 0.0, 0.0703], ["N", 0.1667, 0.3333, 0.0703], ["N", 0.3333, 0.6667, 0.0703], ["N", 0.3333, 0.1667, 0.0703], ["N", 0.5, 0.5, 0.0703], ["N", 0.6667, 0.8333, 0.0703], ["N", 0.5, 0.0, 0.0703], ["N", 0.6667, 0.3333, 0.0703], ["N", 0.8333, 0.6667, 0.0703], ["N", 0.8333, 0.1667, 0.0703], ["Ga", 0.0, 0.5, 0.1129], ["Ga", 0.1667, 0.8333, 0.1129], ["Ga", 0.0, 0.0, 0.1129], ["Ga", 0.1667, 0.3333, 0.1129], ["Ga", 0.3333, 0.6667, 0.1129], ["Ga", 0.3333, 0.1667, 0.1129], ["Ga", 0.5, 0.5, 0.1129], ["Ga", 0.6667, 0.8333, 0.1129], ["Ga", 0.5, 0.0, 0.1129], ["Ga", 0.6667, 0.3333, 0.1129], ["Ga", 0.8333, 0.6667, 0.1129], ["Ga", 0.8333, 0.1667, 0.1129], ["N", 0.1667, 0.6667, 0.1268], ["N", 0.3333, 1.0, 0.1268], ["N", 0.1667, 0.1667, 0.1268], ["N", 0.3333, 0.5, 0.1268], ["N", 0.5, 0.8333, 0.1268], ["N", 0.5, 0.3333, 0.1268], ["N", 0.6667, 0.6667, 0.1268], ["N", 0.8333, 1.0, 0.1268], ["N", 0.6667, 0.1667, 0.1268], ["N", 0.8333, 0.5, 0.1268], ["N", 0.0, 0.8333, 0.1268], ["N", 1.0, 0.3333, 0.1268], ["Ga", 0.1667, 0.6667, 0.1693], ["Ga", 0.3333, 1.0, 0.1693], ["Ga", 0.1667, 0.1667, 0.1693], ["Ga", 0.3333, 0.5, 0.1693], ["Ga", 0.5, 0.8333, 0.1693], ["Ga", 0.5, 0.3333, 0.1693], ["Ga", 0.6667, 0.6667, 0.1693], ["Ga", 0.8333, 1.0, 0.1693], ["Ga", 0.6667, 0.1667, 0.1693], ["Ga", 0.8333, 0.5, 0.1693], ["Ga", 0.0, 0.8333, 0.1693], ["Ga", 1.0, 0.3333, 0.1693], ["N", 0.0, 0.5, 0.1832], ["N", 0.1667, 0.8333, 0.1832], ["N", 0.0, 0.0, 0.1832], ["N", 0.1667, 0.3333, 0.1832], ["N", 0.3333, 0.6667, 0.1832], ["N", 0.3333, 0.1667, 0.1832], ["N", 0.5, 0.5, 0.1832], ["N", 0.6667, 0.8333, 0.1832], ["N", 0.5, 0.0, 0.1832], ["N", 0.6667, 0.3333, 0.1832], ["N", 0.8333, 0.6667, 0.1832], ["N", 0.8333, 0.1667, 0.1832], ["Ga", 0.0, 0.5, 0.2258], ["Ga", 0.1667, 0.8333, 0.2258], ["Ga", 0.0, 0.0, 0.2258], ["Ga", 0.1667, 0.3333, 0.2258], ["Ga", 0.3333, 0.6667, 0.2258], ["Ga", 0.3333, 0.1667, 0.2258], ["Ga", 0.5, 0.5, 0.2258], ["Ga", 0.6667, 0.8333, 0.2258], ["Ga", 0.5, 0.0, 0.2258], ["Ga", 0.6667, 0.3333, 0.2258], ["Ga", 0.8333, 0.6667, 0.2258], ["Ga", 0.8333, 0.1667, 0.2258], ["N", 0.1667, 0.6667, 0.2397], ["N", 0.3333, 1.0, 0.2397], ["N", 0.1667, 0.1667, 0.2397], ["N", 0.3333, 0.5, 0.2397], ["N", 0.5, 0.8333, 0.2397], ["N", 0.5, 0.3333, 0.2397], ["N", 0.6667, 0.6667, 0.2397], ["N", 0.8333, 1.0, 0.2397], ["N", 0.6667, 0.1667, 0.2397], ["N", 0.8333, 0.5, 0.2397], ["N", 0.0, 0.8333, 0.2397], ["N", 1.0, 0.3333, 0.2397], ["H", 0.3333, 1.0, 0.2618], ["H", 0.1667, 0.1667, 0.2618], ["H", 0.3333, 0.5, 0.2618], ["H", 0.5, 0.8333, 0.2618], ["H", 0.6667, 0.6667, 0.2618], ["H", 0.6667, 0.1667, 0.2618], ["H", 0.8333, 0.5, 0.2618], ["H", 0.0, 0.8333, 0.2618], ["H", 1.0, 0.3333, 0.2618], ["O", 0.5039, 0.8747, 0.7466], ["O", 0.3643, 0.666, 0.8075], ["O", 0.4192, 0.6601, 0.6978], ["O", 0.2276, 0.3662, 0.803], ["Ti", 0.8884, 0.3176, 0.9272], ["O", 0.8431, 0.1679, 0.8929], ["Ti", 0.7047, 0.1921, 0.8746], ["Ti", 0.0072, 0.9062, 0.7769], ["O", 0.157, 0.921, 0.6974], ["O", 0.3642, 0.0026, 0.9161], ["O", 0.9851, 0.0033, 0.959], ["O", 0.8635, 0.1459, 0.6503], ["O", 0.303, 0.99, 0.8299], ["O", 0.7253, 0.5655, 0.8729], ["Ti", 0.9863, 0.1455, 0.7411], ["O", 0.0657, 0.517, 0.7982], ["Ti", 0.3231, 0.9886, 0.672], ["Ti", 0.653, 0.4557, 0.842], ["O", 0.8279, 0.3766, 0.7622], ["O", 0.3341, 0.6678, 0.961], ["O", 0.144, 0.4548, 0.696], ["O", 0.8674, 0.8363, 0.6943], ["O", 0.2488, 0.7458, 0.763], ["Ti", 0.2039, 0.4904, 0.8271], ["Ti", 0.508, 0.1872, 0.9363], ["O", 0.9944, 0.306, 0.7451], ["O", 0.0349, 0.7637, 0.8889], ["Ti", 0.5166, 0.6722, 0.9372], ["Nd", 0.1612, 0.7696, 0.8133], ["Ti", 0.3912, 0.7006, 0.7674], ["O", 0.6383, 0.4461, 0.6947], ["O", 0.0313, 0.3849, 0.8457], ["O", 0.3804, 0.8864, 0.6969], ["Ti", 0.8268, 0.9716, 0.6735], ["O", 0.5201, 0.1799, 0.7907], ["O", 0.8634, 0.6853, 0.9582], ["Ti", 0.3176, 0.5019, 0.6764], ["O", 0.0174, 0.4718, 0.9584], ["O", 0.3615, 0.659, 0.6487], ["Nd", 0.3741, 0.0063, 0.7427], ["Ti", 0.3543, 0.6475, 0.8807], ["O", 0.6597, 0.2202, 0.9113], ["O", 0.4678, 0.3764, 0.7605], ["O", 0.8574, 0.8781, 0.7475], ["O", 0.5021, 0.0091, 0.9604], ["O", 0.978, 0.8313, 0.8125], ["O", 0.1958, 0.6371, 0.9098], ["O", 0.9788, 0.0708, 0.7815], ["Nd", 0.0544, 0.5501, 0.7409], ["O", 0.1773, 0.2136, 0.7441], ["O", 0.3513, 0.5164, 0.9157], ["O", 0.6375, 0.679, 0.7246], ["O", 0.1611, 0.8583, 0.6472], ["Ti", 0.5522, 0.4932, 0.7257], ["O", 0.8346, 0.1833, 0.957], ["Nd", 0.1167, 0.9505, 0.9276], ["O", 0.39, 0.3968, 0.7], ["Ti", 0.0057, 0.818, 0.6745], ["Ti", 0.8373, 0.7086, 0.7301], ["O", 0.4647, 0.795, 0.9136], ["O", 0.1876, 0.9746, 0.7722], ["O", 0.9513, 0.9664, 0.8963], ["Ti", 0.4855, 0.8225, 0.6761], ["O", 0.7742, 0.0668, 0.7475], ["O", 0.6608, 0.714, 0.9142], ["O", 0.6205, 0.5977, 0.8242], ["Ti", 0.2901, 0.3582, 0.7669], ["O", 0.903, 0.4714, 0.9049], ["O", 0.4848, 0.2963, 0.8447], ["O", 0.4367, 0.4426, 0.6488], ["O", 0.663, 0.9143, 0.6999], ["O", 0.9495, 0.1368, 0.6991], ["O", 0.2075, 0.8335, 0.9591], ["O", 0.6622, 0.8618, 0.6494], ["O", 0.2174, 0.2018, 0.9125], ["O", 0.7386, 0.4416, 0.8053], ["O", 0.9721, 0.7321, 0.7559], ["O", 0.3095, 0.5223, 0.7518], ["O", 0.7521, 0.3433, 0.8525], ["Ti", 0.9937, 0.315, 0.6749], ["O", 0.6508, 0.3199, 0.9604], ["Ti", 0.7815, 0.238, 0.7354], ["O", 0.9669, 0.5905, 0.8433], ["O", 0.7163, 0.5224, 0.7457], ["Ti", 0.3689, 0.8669, 0.9376], ["Nd", 0.0898, 0.2342, 0.8768], ["O", 0.9431, 0.4391, 0.6506], ["Ti", 0.8712, 0.0718, 0.8124], ["O", 0.2894, 0.4713, 0.8594], ["Nd", 0.7974, 0.9718, 0.9294], ["Ti", 0.0434, 0.6121, 0.8808], ["Ti", 0.4696, 0.1318, 0.8298], ["Ti", 0.4712, 0.3136, 0.6731], ["O", 0.8526, 0.3445, 0.7003], ["O", 0.36, 0.1553, 0.6468], ["O", 0.3453, 0.1824, 0.96], ["O", 0.5095, 0.5139, 0.9587], ["Ti", 0.9048, 0.4078, 0.8206], ["O", 0.8346, 0.2158, 0.8117], ["O", 0.9617, 0.949, 0.6491], ["O", 0.7288, 0.8919, 0.8217], ["O", 0.1498, 0.3547, 0.6498], ["O", 0.9277, 0.6383, 0.7007], ["O", 0.5793, 0.7432, 0.7759], ["Ti", 0.6452, 0.3515, 0.7717], ["Nd", 0.8673, 0.8093, 0.858], ["Ti", 0.3378, 0.3311, 0.9363], ["O", 0.4904, 0.3246, 0.9173], ["O", 0.6523, 0.3533, 0.6495], ["Ti", 0.1863, 0.5139, 0.9394], ["O", 0.8659, 0.641, 0.649], ["O", 0.9776, 0.0762, 0.8408], ["Ti", 0.6667, 0.87, 0.7407], ["O", 0.5055, 0.7313, 0.8577], ["O", 0.4146, 0.1511, 0.6966], ["O", 0.2239, 0.6631, 0.8557], ["O", 0.4555, 0.9534, 0.6482], ["O", 0.2159, 0.367, 0.9611], ["Nd", 0.7264, 0.5322, 0.9249], ["O", 0.6074, 0.2088, 0.7387], ["Ti", 0.5654, 0.7225, 0.8194], ["O", 0.6281, 0.8166, 0.963], ["O", 0.0597, 0.3537, 0.9162], ["O", 0.5634, 0.0647, 0.8532], ["Ti", 0.8133, 0.4802, 0.6729]]}, "structure_after_r2scan": {"lattice_angstrom": [[9.567, 5.524, 0.0], [-9.567, 5.524, 0.0], [0.0, 0.0, 46.016]], "sites_fractional": [["Ga", 0.9921, 0.4906, 0.6112], ["Ga", 0.1644, 0.832, 0.6086], ["Ga", 0.9953, 0.9925, 0.6101], ["Ga", 0.1634, 0.3318, 0.6104], ["Ga", 0.3333, 0.6634, 0.6096], ["Ga", 0.3329, 0.1628, 0.6081], ["Ga", 0.4911, 0.4917, 0.6106], ["Ga", 0.6638, 0.8322, 0.6102], ["Ga", 0.4945, 0.9931, 0.6095], ["Ga", 0.6621, 0.3303, 0.61], ["Ga", 0.8337, 0.661, 0.6103], ["Ga", 0.8333, 0.1603, 0.6111], ["N", 0.1618, 0.6604, 0.5978], ["N", 0.3312, 0.9961, 0.5944], ["N", 0.163, 0.1631, 0.5974], ["N", 0.329, 0.4958, 0.5953], ["N", 0.4981, 0.8295, 0.5951], ["N", 0.4983, 0.3311, 0.595], ["N", 0.6636, 0.6617, 0.5985], ["N", 0.8314, 0.9956, 0.5955], ["N", 0.6654, 0.1628, 0.5979], ["N", 0.8302, 0.4945, 0.5957], ["N", 0.996, 0.8281, 0.5952], ["N", 0.996, 0.3285, 0.596], ["Ga", 0.1658, 0.6653, 0.5541], ["Ga", 0.3334, 0.9996, 0.5527], ["Ga", 0.1658, 0.1664, 0.5539], ["Ga", 0.3328, 0.4994, 0.5534], ["Ga", 0.5, 0.833, 0.5532], ["Ga", 0.5003, 0.3336, 0.5531], ["Ga", 0.6663, 0.666, 0.5544], ["Ga", 0.8331, 0.9997, 0.5535], ["Ga", 0.6669, 0.1663, 0.5542], ["Ga", 0.8332, 0.4994, 0.5535], ["Ga", 0.9992, 0.8328, 0.5532], ["Ga", 0.9994, 0.3328, 0.5537], ["N", 0.0, 0.5, 0.5394], ["N", 0.1667, 0.8333, 0.5394], ["N", 0.0, 0.0, 0.5394], ["N", 0.1667, 0.3333, 0.5394], ["N", 0.3333, 0.6667, 0.5394], ["N", 0.3333, 0.1667, 0.5394], ["N", 0.5, 0.5, 0.5394], ["N", 0.6667, 0.8333, 0.5394], ["N", 0.5, 0.0, 0.5394], ["N", 0.6667, 0.3333, 0.5394], ["N", 0.8333, 0.6667, 0.5394], ["N", 0.8333, 0.1667, 0.5394], ["Ga", 0.0, 0.5, 0.4969], ["Ga", 0.1667, 0.8333, 0.4969], ["Ga", 0.0, 0.0, 0.4969], ["Ga", 0.1667, 0.3333, 0.4969], ["Ga", 0.3333, 0.6667, 0.4969], ["Ga", 0.3333, 0.1667, 0.4969], ["Ga", 0.5, 0.5, 0.4969], ["Ga", 0.6667, 0.8333, 0.4969], ["Ga", 0.5, 0.0, 0.4969], ["Ga", 0.6667, 0.3333, 0.4969], ["Ga", 0.8333, 0.6667, 0.4969], ["Ga", 0.8333, 0.1667, 0.4969], ["N", 0.1667, 0.6667, 0.4829], ["N", 0.3333, 1.0, 0.4829], ["N", 0.1667, 0.1667, 0.4829], ["N", 0.3333, 0.5, 0.4829], ["N", 0.5, 0.8333, 0.4829], ["N", 0.5, 0.3333, 0.4829], ["N", 0.6667, 0.6667, 0.4829], ["N", 0.8333, 1.0, 0.4829], ["N", 0.6667, 0.1667, 0.4829], ["N", 0.8333, 0.5, 0.4829], ["N", 0.0, 0.8333, 0.4829], ["N", 1.0, 0.3333, 0.4829], ["Ga", 0.1667, 0.6667, 0.4404], ["Ga", 0.3333, 1.0, 0.4404], ["Ga", 0.1667, 0.1667, 0.4404], ["Ga", 0.3333, 0.5, 0.4404], ["Ga", 0.5, 0.8333, 0.4404], ["Ga", 0.5, 0.3333, 0.4404], ["Ga", 0.6667, 0.6667, 0.4404], ["Ga", 0.8333, 1.0, 0.4404], ["Ga", 0.6667, 0.1667, 0.4404], ["Ga", 0.8333, 0.5, 0.4404], ["Ga", 0.0, 0.8333, 0.4404], ["Ga", 1.0, 0.3333, 0.4404], ["N", 0.0, 0.5, 0.4265], ["N", 0.1667, 0.8333, 0.4265], ["N", 0.0, 0.0, 0.4265], ["N", 0.1667, 0.3333, 0.4265], ["N", 0.3333, 0.6667, 0.4265], ["N", 0.3333, 0.1667, 0.4265], ["N", 0.5, 0.5, 0.4265], ["N", 0.6667, 0.8333, 0.4265], ["N", 0.5, 0.0, 0.4265], ["N", 0.6667, 0.3333, 0.4265], ["N", 0.8333, 0.6667, 0.4265], ["N", 0.8333, 0.1667, 0.4265], ["Ga", 0.0, 0.5, 0.384], ["Ga", 0.1667, 0.8333, 0.384], ["Ga", 0.0, 0.0, 0.384], ["Ga", 0.1667, 0.3333, 0.384], ["Ga", 0.3333, 0.6667, 0.384], ["Ga", 0.3333, 0.1667, 0.384], ["Ga", 0.5, 0.5, 0.384], ["Ga", 0.6667, 0.8333, 0.384], ["Ga", 0.5, 0.0, 0.384], ["Ga", 0.6667, 0.3333, 0.384], ["Ga", 0.8333, 0.6667, 0.384], ["Ga", 0.8333, 0.1667, 0.384], ["N", 0.1667, 0.6667, 0.3701], ["N", 0.3333, 1.0, 0.3701], ["N", 0.1667, 0.1667, 0.3701], ["N", 0.3333, 0.5, 0.3701], ["N", 0.5, 0.8333, 0.3701], ["N", 0.5, 0.3333, 0.3701], ["N", 0.6667, 0.6667, 0.3701], ["N", 0.8333, 1.0, 0.3701], ["N", 0.6667, 0.1667, 0.3701], ["N", 0.8333, 0.5, 0.3701], ["N", 0.0, 0.8333, 0.3701], ["N", 1.0, 0.3333, 0.3701], ["H", 0.3333, 1.0, 0.3479], ["H", 0.1667, 0.1667, 0.3479], ["H", 0.3333, 0.5, 0.3479], ["H", 0.5, 0.8333, 0.3479], ["H", 0.6667, 0.6667, 0.3479], ["H", 0.6667, 0.1667, 0.3479], ["H", 0.8333, 0.5, 0.3479], ["H", 0.0, 0.8333, 0.3479], ["H", 1.0, 0.3333, 0.3479], ["Ga", 0.0023, 0.5013, 0.9994], ["Ga", 0.1717, 0.8372, 0.9984], ["Ga", 0.0011, 0.0034, 0.9984], ["Ga", 0.174, 0.3396, 0.0002], ["Ga", 0.3361, 0.6713, 0.0019], ["Ga", 0.3368, 0.1729, 0.0], ["Ga", 0.5066, 0.5087, 0.9994], ["Ga", 0.666, 0.8362, 0.0022], ["Ga", 0.504, 0.0059, 0.0011], ["Ga", 0.6692, 0.3381, 0.0], ["Ga", 0.841, 0.6742, 0.9976], ["Ga", 0.8366, 0.1734, 0.9981], ["N", 0.1667, 0.6691, 0.0136], ["N", 0.3362, 0.0057, 0.0137], ["N", 0.1688, 0.1703, 0.0132], ["N", 0.3399, 0.5064, 0.0146], ["N", 0.5, 0.8386, 0.0152], ["N", 0.5031, 0.3401, 0.0137], ["N", 0.6731, 0.6719, 0.0139], ["N", 0.8351, 0.0059, 0.013], ["N", 0.6714, 0.172, 0.0137], ["N", 0.8374, 0.5037, 0.013], ["N", 0.0072, 0.8401, 0.013], ["N", 0.0043, 0.3355, 0.0134], ["Ga", 0.166, 0.6671, 0.0562], ["Ga", 0.3331, 0.0004, 0.0561], ["Ga", 0.1667, 0.1668, 0.0559], ["Ga", 0.3346, 0.5007, 0.0566], ["Ga", 0.4998, 0.8341, 0.0571], ["Ga", 0.5004, 0.3345, 0.0562], ["Ga", 0.6678, 0.6667, 0.0562], ["Ga", 0.8343, 0.0016, 0.0558], ["Ga", 0.6678, 0.1675, 0.0562], ["Ga", 0.8341, 0.501, 0.0557], ["Ga", 0.001, 0.8342, 0.0555], ["Ga", 0.0003, 0.3333, 0.056], ["N", 0.0, 0.5, 0.0703], ["N", 0.1667, 0.8333, 0.0703], ["N", 0.0, 0.0, 0.0703], ["N", 0.1667, 0.3333, 0.0703], ["N", 0.3333, 0.6667, 0.0703], ["N", 0.3333, 0.1667, 0.0703], ["N", 0.5, 0.5, 0.0703], ["N", 0.6667, 0.8333, 0.0703], ["N", 0.5, 0.0, 0.0703], ["N", 0.6667, 0.3333, 0.0703], ["N", 0.8333, 0.6667, 0.0703], ["N", 0.8333, 0.1667, 0.0703], ["Ga", 0.0, 0.5, 0.1129], ["Ga", 0.1667, 0.8333, 0.1129], ["Ga", 0.0, 0.0, 0.1129], ["Ga", 0.1667, 0.3333, 0.1129], ["Ga", 0.3333, 0.6667, 0.1129], ["Ga", 0.3333, 0.1667, 0.1129], ["Ga", 0.5, 0.5, 0.1129], ["Ga", 0.6667, 0.8333, 0.1129], ["Ga", 0.5, 0.0, 0.1129], ["Ga", 0.6667, 0.3333, 0.1129], ["Ga", 0.8333, 0.6667, 0.1129], ["Ga", 0.8333, 0.1667, 0.1129], ["N", 0.1667, 0.6667, 0.1268], ["N", 0.3333, 1.0, 0.1268], ["N", 0.1667, 0.1667, 0.1268], ["N", 0.3333, 0.5, 0.1268], ["N", 0.5, 0.8333, 0.1268], ["N", 0.5, 0.3333, 0.1268], ["N", 0.6667, 0.6667, 0.1268], ["N", 0.8333, 1.0, 0.1268], ["N", 0.6667, 0.1667, 0.1268], ["N", 0.8333, 0.5, 0.1268], ["N", 0.0, 0.8333, 0.1268], ["N", 1.0, 0.3333, 0.1268], ["Ga", 0.1667, 0.6667, 0.1693], ["Ga", 0.3333, 1.0, 0.1693], ["Ga", 0.1667, 0.1667, 0.1693], ["Ga", 0.3333, 0.5, 0.1693], ["Ga", 0.5, 0.8333, 0.1693], ["Ga", 0.5, 0.3333, 0.1693], ["Ga", 0.6667, 0.6667, 0.1693], ["Ga", 0.8333, 1.0, 0.1693], ["Ga", 0.6667, 0.1667, 0.1693], ["Ga", 0.8333, 0.5, 0.1693], ["Ga", 0.0, 0.8333, 0.1693], ["Ga", 1.0, 0.3333, 0.1693], ["N", 0.0, 0.5, 0.1832], ["N", 0.1667, 0.8333, 0.1832], ["N", 0.0, 0.0, 0.1832], ["N", 0.1667, 0.3333, 0.1832], ["N", 0.3333, 0.6667, 0.1832], ["N", 0.3333, 0.1667, 0.1832], ["N", 0.5, 0.5, 0.1832], ["N", 0.6667, 0.8333, 0.1832], ["N", 0.5, 0.0, 0.1832], ["N", 0.6667, 0.3333, 0.1832], ["N", 0.8333, 0.6667, 0.1832], ["N", 0.8333, 0.1667, 0.1832], ["Ga", 0.0, 0.5, 0.2258], ["Ga", 0.1667, 0.8333, 0.2258], ["Ga", 0.0, 0.0, 0.2258], ["Ga", 0.1667, 0.3333, 0.2258], ["Ga", 0.3333, 0.6667, 0.2258], ["Ga", 0.3333, 0.1667, 0.2258], ["Ga", 0.5, 0.5, 0.2258], ["Ga", 0.6667, 0.8333, 0.2258], ["Ga", 0.5, 0.0, 0.2258], ["Ga", 0.6667, 0.3333, 0.2258], ["Ga", 0.8333, 0.6667, 0.2258], ["Ga", 0.8333, 0.1667, 0.2258], ["N", 0.1667, 0.6667, 0.2397], ["N", 0.3333, 1.0, 0.2397], ["N", 0.1667, 0.1667, 0.2397], ["N", 0.3333, 0.5, 0.2397], ["N", 0.5, 0.8333, 0.2397], ["N", 0.5, 0.3333, 0.2397], ["N", 0.6667, 0.6667, 0.2397], ["N", 0.8333, 1.0, 0.2397], ["N", 0.6667, 0.1667, 0.2397], ["N", 0.8333, 0.5, 0.2397], ["N", 0.0, 0.8333, 0.2397], ["N", 1.0, 0.3333, 0.2397], ["H", 0.3333, 1.0, 0.2618], ["H", 0.1667, 0.1667, 0.2618], ["H", 0.3333, 0.5, 0.2618], ["H", 0.5, 0.8333, 0.2618], ["H", 0.6667, 0.6667, 0.2618], ["H", 0.6667, 0.1667, 0.2618], ["H", 0.8333, 0.5, 0.2618], ["H", 0.0, 0.8333, 0.2618], ["H", 1.0, 0.3333, 0.2618], ["O", 0.5061, 0.8871, 0.7472], ["O", 0.3664, 0.6783, 0.8083], ["O", 0.427, 0.6651, 0.6979], ["O", 0.2324, 0.3805, 0.8034], ["Ti", 0.8871, 0.3282, 0.9281], ["O", 0.8427, 0.1718, 0.8935], ["Ti", 0.7088, 0.2014, 0.8745], ["Ti", 0.0121, 0.9139, 0.7774], ["O", 0.1641, 0.927, 0.6983], ["O", 0.3699, 0.0182, 0.9158], ["O", 0.9922, 0.0071, 0.9586], ["O", 0.8649, 0.1492, 0.6509], ["O", 0.3008, 0.998, 0.8321], ["O", 0.7351, 0.5842, 0.873], ["Ti", 0.99, 0.1564, 0.7416], ["O", 0.067, 0.528, 0.7986], ["Ti", 0.3273, 0.9936, 0.6719], ["Ti", 0.6586, 0.4689, 0.8428], ["O", 0.8288, 0.385, 0.7632], ["O", 0.3338, 0.6765, 0.9613], ["O", 0.1475, 0.4615, 0.6965], ["O", 0.8756, 0.8461, 0.6958], ["O", 0.2494, 0.7596, 0.7642], ["Ti", 0.2045, 0.5015, 0.8279], ["Ti", 0.5103, 0.1995, 0.9359], ["O", 0.9958, 0.3158, 0.7463], ["O", 0.0429, 0.7819, 0.8895], ["Ti", 0.5249, 0.6892, 0.9369], ["Nd", 0.1622, 0.7791, 0.8134], ["Ti", 0.3921, 0.7151, 0.7684], ["O", 0.6431, 0.4529, 0.6952], ["O", 0.0315, 0.3949, 0.8462], ["O", 0.384, 0.8904, 0.6973], ["Ti", 0.8306, 0.9793, 0.6735], ["O", 0.5153, 0.1918, 0.7918], ["O", 0.8573, 0.6817, 0.959], ["Ti", 0.3211, 0.5071, 0.6765], ["O", 0.0197, 0.4787, 0.9591], ["O", 0.3624, 0.6632, 0.6492], ["Nd", 0.3735, 0.009, 0.741], ["Ti", 0.3534, 0.6554, 0.8811], ["O", 0.6642, 0.2312, 0.9112], ["O", 0.4697, 0.3949, 0.7613], ["O", 0.8581, 0.8823, 0.7489], ["O", 0.5006, 0.016, 0.9605], ["O", 0.9873, 0.8442, 0.8137], ["O", 0.1973, 0.6461, 0.9099], ["O", 0.9817, 0.0782, 0.7819], ["Nd", 0.0567, 0.5567, 0.7435], ["O", 0.1802, 0.227, 0.7451], ["O", 0.3556, 0.5265, 0.9161], ["O", 0.6409, 0.6877, 0.7256], ["O", 0.1643, 0.8626, 0.6479], ["Ti", 0.5553, 0.5016, 0.7257], ["O", 0.8376, 0.188, 0.9571], ["Nd", 0.1315, 0.9755, 0.9254], ["O", 0.3936, 0.4024, 0.7007], ["Ti", 0.0091, 0.823, 0.6757], ["Ti", 0.8411, 0.716, 0.7312], ["O", 0.4655, 0.8041, 0.9139], ["O", 0.1912, 0.98, 0.772], ["O", 0.9615, 0.9855, 0.8957], ["Ti", 0.4892, 0.827, 0.6763], ["O", 0.7775, 0.0752, 0.7483], ["O", 0.6709, 0.7302, 0.9145], ["O", 0.6156, 0.6019, 0.8246], ["Ti", 0.2921, 0.3759, 0.767], ["O", 0.9045, 0.4869, 0.9068], ["O", 0.4944, 0.308, 0.8475], ["O", 0.4414, 0.4479, 0.6495], ["O", 0.6669, 0.9226, 0.7004], ["O", 0.9524, 0.1467, 0.6998], ["O", 0.2066, 0.8477, 0.9583], ["O", 0.6655, 0.8646, 0.65], ["O", 0.2225, 0.2182, 0.9111], ["O", 0.7406, 0.4491, 0.8062], ["O", 0.9736, 0.7355, 0.7574], ["O", 0.3027, 0.5381, 0.7522], ["O", 0.7637, 0.3589, 0.854], ["Ti", 0.9986, 0.3228, 0.6754], ["O", 0.6576, 0.3302, 0.9599], ["Ti", 0.7833, 0.2471, 0.7361], ["O", 0.9722, 0.6062, 0.8438], ["O", 0.7178, 0.5287, 0.7463], ["Ti", 0.368, 0.8777, 0.9373], ["Nd", 0.0816, 0.2416, 0.8774], ["O", 0.9462, 0.4437, 0.6513], ["Ti", 0.8727, 0.0779, 0.8125], ["O", 0.2831, 0.4771, 0.8608], ["Nd", 0.8105, 0.9838, 0.9301], ["Ti", 0.0449, 0.6262, 0.8813], ["Ti", 0.4667, 0.1417, 0.8306], ["Ti", 0.4766, 0.3188, 0.6735], ["O", 0.8547, 0.353, 0.7012], ["O", 0.3616, 0.1595, 0.6474], ["O", 0.3489, 0.1931, 0.9593], ["O", 0.514, 0.5274, 0.9584], ["Ti", 0.9039, 0.4145, 0.8209], ["O", 0.8357, 0.2233, 0.8128], ["O", 0.9637, 0.9537, 0.6499], ["O", 0.7358, 0.897, 0.8242], ["O", 0.1525, 0.3581, 0.6503], ["O", 0.9322, 0.6443, 0.7018], ["O", 0.5818, 0.7588, 0.7771], ["Ti", 0.6449, 0.3592, 0.7723], ["Nd", 0.8781, 0.8247, 0.8585], ["Ti", 0.343, 0.3495, 0.9348], ["O", 0.4965, 0.3394, 0.9173], ["O", 0.6551, 0.3568, 0.6501], ["Ti", 0.1876, 0.5218, 0.9395], ["O", 0.869, 0.647, 0.65], ["O", 0.9829, 0.0892, 0.8404], ["Ti", 0.6686, 0.8785, 0.7412], ["O", 0.5052, 0.738, 0.8583], ["O", 0.4212, 0.1565, 0.6971], ["O", 0.225, 0.6735, 0.8558], ["O", 0.4601, 0.9595, 0.6487], ["O", 0.2169, 0.3746, 0.9608], ["Nd", 0.7257, 0.5419, 0.9245], ["O", 0.6076, 0.2143, 0.7406], ["Ti", 0.5674, 0.7316, 0.8203], ["O", 0.6357, 0.8323, 0.9629], ["O", 0.0581, 0.3646, 0.916], ["O", 0.568, 0.0781, 0.8524], ["Ti", 0.8165, 0.4855, 0.6738]]}, "definitions": "The barrier for holes is the channel's valence edge less the insulator's, and that for electrons is the insulator's conduction edge less the channel's. By our own rule, the glass's valence edge passes over one filled level for every 20 anions, which in oxides usually puts it 0.2 to 0.7 eV under the highest, and with nitrogen can put it further. Its conduction edge passes over up to as many empty levels that are spread over fewer than ten atoms.", "run_times": ["r²SCAN and HSE06 on the channel's crystal in our DFT code (4 atoms): 11 s on 16 vCPUs (Intel Xeon).", "melt, quench and vibrations of the glass with PET-MAD, 6 runs (116 atoms): 944 to 1,471 s each on 4 vCPUs (Intel Xeon).", "r²SCAN relaxation of the glass in our DFT code, 6 runs (116 atoms): 334 to 1,720 s each on 16 vCPUs (AMD EPYC, Intel Xeon).", "levels of the glass in our DFT code, once with HSE06 and twice with dielectric-dependent PBE0, 6 runs (116 atoms): 330 to 519 s each on 16 vCPUs (AMD EPYC).", "melt and quench of the insulator on the channel with PET-MAD, 10 runs (293 atoms): 988 to 1,853 s each on 16 vCPUs (AMD EPYC, Intel Xeon).", "r²SCAN relaxation of the stack in our DFT code, 10 runs (383 atoms): 652 to 1,441 s each on 16 vCPUs (AMD EPYC, Intel Xeon)."]}